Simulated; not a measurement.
{"material": "amorphous SiO₂/largely crystalline HfO₂ with an oxide layer of 50% Hg and 50% Ta", "family": "dipole layers between amorphous silica and largely crystalline hafnia", "design": {"dopant": "Hg", "codopant": "Ta", "share": 50}, "added_cations_1e14_per_cm2": {"Hg": 3.63, "Ta": 3.63}, "method": "Learned potentials made this structure. NEP89 quenched the two films, and PET-MAD relaxed them, and then, with every mass set to 25 u, melted the middle of the stack at 5000 K, held it at 3200 K for 4.5 ps, cooled it to 1400 K in 9 ps and then to 100 K, and relaxed it. r²SCAN at 500 eV (PAW, Γ point, dipole correction) then relaxed it for up to 12 steps, towards 0.12 eV/Å. Atoms tagged 0 stayed where the potentials put them, and those tagged 2 moved as one body. The undoped stacks' and crystalline oxides' values were calculated beforehand in the DFT code, with the same PAW files. A threshold shift is the vacuum step of a blank, which is the same stack with a layer of HfO₂, less this stack's.", "check_against_measurements": "This method missed its check: for six elements, differences between mean shifts were 0.32 V off, where 0.25 was allowed and predicting no change gives 0.44. That supports a large change's direction, and not its size. The other quantities are unchecked. No measured shift was compared for Hg.", "limits": "There is no silicon channel, gate metal or fixed charge, and the layer was put at the interface by hand. The potentials have no explicit long-range electrostatics. PET-MAD's energies favour large dipoles more than r²SCAN's do, so it probably exaggerates differences between layers. The slab's free faces can set its gap. The melt's height is fixed by an assumed volume for each oxide, which the added thickness mostly repeats.", "note": "This is one small glass. Its step scatters from glass to glass by 0.6 to 1.2 V, depending on the layer, so only the mean of many is a prediction. A state's shares are as the DFT code divides it among the atoms, and another division would give other shares.", "zero_of_the_shifts": "The blank only adds HfO₂ to HfO₂, which should shift nothing, yet its vacuum step lies 0.26 ± 0.05 V from that of the stack with no layer, for an unknown cause. So the zero of these shifts is unsure by about that much, and those from the blank were mostly more negative than the measured ones.", "r2SCAN": {"vacuum_step_hafnia_less_silica_eV": 0.119, "slab_gap_eV": 1.193, "highest_filled_state_shares": {"O": 0.95, "Si": 0.0, "Hf": 0.05, "Hg": 0.0, "Ta": 0.0}, "lowest_empty_state_shares": {"O": 0.47, "Si": 0.0, "Hf": 0.05, "Hg": 0.42, "Ta": 0.05}, "threshold_shift_V": -1.742, "largest_force_left_eV_per_angstrom": 0.878, "dopants": {"Hg": {"effective_coordination_number": 2.39, "oxygen_bond_angstrom": 2.09, "share_of_its_oxygens_on_Si": 0.25, "share_of_its_oxygens_on_Hf": 0.75}, "Ta": {"effective_coordination_number": 5.03, "oxygen_bond_angstrom": 1.952, "share_of_its_oxygens_on_Si": 0.21, "share_of_its_oxygens_on_Hf": 0.74}}, "Si_O_Si_bridges": 44, "oxygens_on_one_Si": 8, "O_O_bonds": 0}, "structure_from_the_learned_potentials": {"cell_angstrom": [10.5, 10.5, 29.0], "elements": "O Si O Si O O O Si Si Si Si O O O O O O O Si O O O O O O O O Si Si O O O Si Si Si Si O O O O O Si O Si Si O O Si O O O Si Si Si O O Si O O O O O O O O O O Si Si O O Si O O O O Hf O Hf O Hf O O O O O O O Hf O O O O Hf O Hf Hf Hf Hf Hf O O O O O O O O Hf Hf O O O O O O O O Hf Hf O O Hf O Hf O O Hf O Hf O Hf O O Hf O Hf O Hf Hf O Hf O O Hg O O O Ta Ta O O O Hg O O O O Ta O Hg O Ta O Hg O", "tags": "1110001101110111100011001101110100101100111100011110000000010000010000011221121111111212211212212211222212111121112221121222222221121121221211221111111111111111111111", "positions_angstrom": [[8.706, 7.114, 12.197], [1.934, 5.771, 14.996], [6.227, 2.876, 9.405], [8.991, 2.382, 6.254], [5.299, 9.043, 7.153], [9.316, 6.219, 5.168], [3.817, 6.746, 17.922], [9.55, 1.455, 11.185], [4.609, 7.704, 7.736], [1.905, 5.252, 11.138], [7.882, 3.274, 12.806], [1.773, 10.181, 9.992], [9.418, 9.768, 7.516], [0.445, 2.285, 11.039], [7.016, 5.314, 9.435], [3.022, 6.452, 11.132], [4.444, 5.017, 9.384], [3.86, 3.095, 8.041], [1.38, 1.75, 6.613], [6.755, 5.609, 5.161], [0.734, 4.791, 14.487], [4.646, 7.601, 9.382], [10.026, 8.776, 5.167], [5.055, 3.831, 5.902], [6.74, 3.496, 11.686], [8.503, 1.512, 9.949], [8.08, 2.36, 7.608], [4.461, 6.334, 10.397], [9.449, 5.792, 11.637], [0.574, 5.877, 11.765], [10.437, 7.407, 7.366], [8.785, 1.954, 12.492], [5.292, 5.45, 5.834], [2.692, 6.386, 6.185], [2.628, 0.857, 9.307], [8.342, 5.941, 8.794], [5.539, 5.606, 11.342], [9.393, 5.596, 9.987], [0.071, 2.704, 6.526], [8.96, 0.892, 5.55], [1.901, 4.62, 9.616], [1.968, 2.384, 11.687], [2.344, 3.961, 12.005], [0.616, 9.462, 10.827], [9.948, 10.167, 6.017], [8.339, 5.241, 7.353], [8.464, 3.611, 5.335], [7.304, 1.758, 8.884], [9.935, 10.404, 11.384], [1.292, 8.883, 12.189], [7.161, 2.82, 14.167], [4.161, 2.634, 6.519], [5.199, 0.071, 7.668], [8.218, 5.172, 5.734], [0.951, 0.298, 6.015], [2.693, 2.35, 5.848], [10.4, 7.28, 5.735], [2.547, 5.174, 7.278], [3.906, 0.121, 8.646], [10.406, 8.47, 9.761], [8.208, 7.57, 8.635], [5.4, 6.366, 7.201], [3.919, 6.022, 5.151], [6.625, 0.3, 8.376], [1.715, 1.569, 8.177], [2.973, 1.935, 10.456], [4.995, 1.237, 6.542], [9.597, 8.398, 8.366], [3.162, 4.442, 8.606], [3.12, 7.67, 7.079], [1.366, 6.71, 5.333], [6.224, 4.288, 10.374], [0.372, 0.203, 14.616], [1.871, 9.728, 23.845], [1.872, 6.23, 23.849], [0.686, 7.929, 18.202], [1.956, 6.208, 18.598], [1.869, 2.728, 23.845], [7.189, 9.817, 17.721], [0.378, 6.182, 20.144], [4.57, 0.924, 19.479], [5.823, 10.086, 16.14], [2.568, 4.32, 18.985], [2.431, 0.91, 19.574], [1.266, 2.575, 16.505], [4.276, 4.481, 21.836], [6.254, 5.182, 17.297], [9.525, 4.486, 21.834], [3.021, 7.979, 23.421], [10.261, 1.137, 18.174], [3.867, 9.684, 18.097], [9.529, 7.978, 21.836], [3.702, 1.862, 17.668], [3.018, 0.979, 23.418], [6.796, 0.981, 22.032], [1.839, 9.596, 18.747], [0.435, 9.728, 22.316], [5.686, 6.23, 22.32], [3.821, 0.296, 16.348], [7.668, 6.626, 17.2], [9.522, 0.985, 21.833], [1.551, 4.481, 22.031], [9.562, 9.732, 23.784], [9.56, 2.733, 23.785], [8.479, 6.178, 19.118], [9.564, 6.23, 23.791], [9.515, 2.658, 15.585], [4.858, 1.443, 14.939], [9.598, 8.059, 19.458], [9.462, 4.498, 19.742], [6.8, 4.482, 22.03], [2.952, 9.708, 14.77], [8.212, 2.944, 19.609], [1.963, 7.278, 14.455], [4.272, 0.98, 21.835], [7.123, 6.23, 23.848], [4.313, 9.731, 23.793], [1.619, 10.492, 16.905], [6.861, 0.902, 14.878], [8.267, 0.981, 23.417], [5.309, 9.601, 20.204], [4.313, 6.228, 23.789], [8.272, 7.979, 23.42], [1.556, 7.98, 22.029], [3.018, 4.478, 23.419], [7.119, 2.732, 23.846], [6.803, 7.979, 22.031], [5.682, 2.731, 22.319], [7.122, 9.729, 23.846], [9.138, 1.212, 19.812], [8.405, 0.408, 16.258], [5.684, 9.729, 22.32], [6.317, 0.903, 18.462], [2.752, 7.923, 19.674], [0.433, 2.731, 22.316], [9.011, 5.387, 16.304], [8.27, 4.481, 23.419], [1.547, 0.98, 22.029], [1.768, 2.592, 18.546], [0.435, 6.231, 22.32], [5.243, 2.67, 20.229], [8.27, 8.18, 13.845], [4.278, 7.986, 21.838], [4.309, 2.73, 23.788], [3.526, 2.97, 14.252], [8.707, 8.332, 17.616], [0.322, 9.66, 20.17], [8.315, 9.872, 19.54], [1.296, 9.066, 14.074], [4.699, 7.871, 19.407], [6.177, 8.036, 18.06], [0.285, 2.709, 20.204], [5.483, 6.408, 20.187], [5.635, 4.071, 18.859], [3.37, 5.072, 14.686], [10.065, 8.339, 14.524], [8.878, 4.559, 12.555], [7.326, 7.305, 15.295], [10.42, 1.058, 16.231], [0.078, 4.174, 18.103], [4.831, 8.124, 14.077], [7.311, 9.926, 13.648], [10.41, 4.224, 16.148], [2.244, 1.601, 13.032], [4.815, 6.222, 15.983], [1.544, 5.688, 16.596]]}, "structure_after_r2SCAN": {"cell_angstrom": [10.5, 10.5, 29.0], "elements": "O Si O Si O O O Si Si Si Si O O O O O O O Si O O O O O O O O Si Si O O O Si Si Si Si O O O O O Si O Si Si O O Si O O O Si Si Si O O Si O O O O O O O O O O Si Si O O Si O O O O Hf O Hf O Hf O O O O O O O Hf O O O O Hf O Hf Hf Hf Hf Hf O O O O O O O O Hf Hf O O O O O O O O Hf Hf O O Hf O Hf O O Hf O Hf O Hf O O Hf O Hf O Hf Hf O Hf O O Hg O O O Ta Ta O O O Hg O O O O Ta O Hg O Ta O Hg O", "tags": "1110001101110111100011001101110100101100111100011110000000010000010000011221121111111212211212212211222212111121112221121222222221121121221211221111111111111111111111", "positions_angstrom": [[8.771, 7.072, 12.132], [2.357, 5.48, 14.879], [6.276, 2.849, 9.49], [8.991, 2.382, 6.254], [5.299, 9.043, 7.153], [9.316, 6.219, 5.168], [4.31, 6.548, 17.744], [9.566, 1.394, 11.184], [4.609, 7.704, 7.736], [1.963, 5.247, 11.126], [8.014, 3.27, 12.856], [1.794, 10.166, 9.97], [9.418, 9.768, 7.516], [0.395, 2.316, 10.963], [7.069, 5.28, 9.496], [3.08, 6.431, 11.123], [4.443, 5.064, 9.304], [3.86, 3.095, 8.041], [1.38, 1.75, 6.613], [6.755, 5.609, 5.161], [1.136, 4.553, 14.346], [4.694, 7.609, 9.386], [10.026, 8.776, 5.167], [5.055, 3.831, 5.902], [6.82, 3.483, 11.792], [8.517, 1.42, 9.955], [8.08, 2.36, 7.608], [4.5, 6.308, 10.361], [9.536, 5.759, 11.566], [0.64, 5.897, 11.734], [10.437, 7.407, 7.366], [8.803, 1.87, 12.516], [5.292, 5.45, 5.834], [2.692, 6.386, 6.185], [2.631, 0.852, 9.29], [8.342, 5.941, 8.794], [5.529, 5.516, 11.33], [9.457, 5.59, 9.928], [0.071, 2.704, 6.526], [8.96, 0.892, 5.55], [1.908, 4.601, 9.618], [1.91, 2.406, 11.602], [2.379, 3.936, 11.976], [0.684, 9.415, 10.824], [9.948, 10.167, 6.017], [8.339, 5.241, 7.353], [8.464, 3.611, 5.335], [7.327, 1.734, 8.891], [10.048, 10.376, 11.436], [1.448, 8.764, 12.112], [7.424, 2.903, 14.297], [4.161, 2.634, 6.519], [5.199, 0.071, 7.668], [8.218, 5.172, 5.734], [0.951, 0.298, 6.015], [2.693, 2.35, 5.848], [10.4, 7.28, 5.735], [2.547, 5.174, 7.278], [3.906, 0.121, 8.646], [10.41, 8.468, 9.76], [8.208, 7.57, 8.635], [5.4, 6.366, 7.201], [3.919, 6.022, 5.151], [6.625, 0.3, 8.376], [1.715, 1.569, 8.177], [2.965, 1.937, 10.434], [4.995, 1.237, 6.542], [9.597, 8.398, 8.366], [3.162, 4.442, 8.606], [3.12, 7.67, 7.079], [1.366, 6.71, 5.333], [6.317, 4.244, 10.458], [0.869, -0.172, 14.608], [2.407, 9.513, 23.711], [2.408, 6.015, 23.715], [1.18, 7.798, 18.018], [2.466, 6.091, 18.425], [2.405, 2.512, 23.711], [7.649, 9.672, 17.651], [0.839, 6.018, 19.942], [5.058, 0.706, 19.43], [6.319, 9.997, 16.003], [2.944, 4.177, 18.774], [2.933, 0.754, 19.421], [1.687, 2.412, 16.298], [4.812, 4.265, 21.701], [6.749, 4.881, 17.199], [10.061, 4.27, 21.7], [3.558, 7.763, 23.286], [10.776, 0.922, 18.024], [4.375, 9.549, 17.952], [10.065, 7.762, 21.702], [4.173, 1.793, 17.532], [3.554, 0.763, 23.284], [7.333, 0.765, 21.898], [2.339, 9.444, 18.617], [0.972, 9.513, 22.182], [6.222, 6.014, 22.186], [4.264, 0.226, 16.303], [8.082, 6.468, 17.163], [10.058, 0.769, 21.699], [2.087, 4.265, 21.897], [10.098, 9.517, 23.65], [10.096, 2.517, 23.651], [8.924, 5.96, 18.938], [10.1, 6.014, 23.657], [9.89, 2.465, 15.45], [5.284, 1.309, 14.827], [10.131, 7.86, 19.315], [9.958, 4.282, 19.636], [7.337, 4.266, 21.895], [3.522, 9.25, 14.715], [8.718, 2.721, 19.522], [2.428, 6.945, 14.244], [4.808, 0.764, 21.701], [7.659, 6.014, 23.714], [4.849, 9.516, 23.659], [2.182, 10.392, 16.772], [7.349, 0.851, 14.825], [8.804, 0.765, 23.283], [5.856, 9.377, 20.031], [4.849, 6.012, 23.654], [8.808, 7.764, 23.285], [2.092, 7.764, 21.895], [3.554, 4.262, 23.285], [7.656, 2.516, 23.712], [7.339, 7.763, 21.897], [6.218, 2.516, 22.185], [7.658, 9.513, 23.712], [9.669, 1.009, 19.721], [8.879, 0.244, 16.162], [6.22, 9.513, 22.186], [6.753, 0.759, 18.305], [3.235, 7.794, 19.532], [0.969, 2.515, 22.182], [9.364, 5.36, 15.995], [8.806, 4.265, 23.285], [2.083, 0.764, 21.894], [2.237, 2.419, 18.372], [0.971, 6.016, 22.185], [5.761, 2.423, 20.139], [8.584, 8.077, 13.822], [4.814, 7.77, 21.704], [4.846, 2.514, 23.654], [3.654, 2.426, 14.008], [9.17, 8.118, 17.419], [0.815, 9.475, 20.01], [8.834, 9.681, 19.376], [1.655, 8.706, 13.981], [5.176, 7.646, 19.269], [6.643, 7.868, 17.869], [0.787, 2.525, 20.029], [6.003, 6.198, 19.998], [6.239, 3.818, 18.856], [3.769, 4.69, 14.609], [10.455, 7.966, 14.405], [9.028, 4.508, 12.49], [7.276, 7.21, 15.081], [10.9, 0.91, 16.119], [0.381, 3.928, 17.887], [5.277, 8.047, 14.911], [7.798, 9.852, 13.609], [10.709, 4.09, 15.985], [2.078, 1.539, 12.923], [5.171, 4.893, 16.044], [1.919, 5.488, 16.454]]}, "run_times": ["melt and quench of 2 cells with the learned potential PET-MAD, 64 runs (166 atoms): 2,967 to 5,848 s each on 4 vCPUs (AMD EPYC, Intel Xeon).", "r²SCAN relaxation, 120 runs (166 atoms): 178 to 1,209 s each on 16 vCPUs (AMD EPYC, Intel Xeon).", "HSE06 single point, 3 runs (166 atoms): 631 to 930 s each on 16 vCPUs (AMD EPYC, Intel Xeon)."]}